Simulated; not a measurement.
{"formula": "Na2NiBr4", "space_group": "Cmmm", "property": "effective masses", "method": {"name": "r²SCAN+U+rVV10 without spin–orbit coupling or phonons, as the bare bands' conductivity masses, averaged over each edge's carriers at 300 K", "program": "The DFT code and BoltzTraP2 26.3.1"}, "notes": ["A carrier's mass is the harmonic mean over directions.", "The distance to the next band is the least at one k-point, among the states within 0.1 eV of the edge.", "The moments are held in their order, which a real crystal may have lost at 300 K. Another order, even of nearly the same energy, can halve or double a heavy mass.", "Values are capped at 50 mₑ. A heavier mass is only rough, and the interpolation's noise can make it far too light.", "These masses can depend strongly on the U, and with the same U two codes differed by a quarter in one of our tests. Real carriers in such a crystal may hop as small polarons, which are left out.", "The remaining notes are on the crystal's structure and ground state.", "In our tests on five chlorides and bromides, the gap in r²SCAN with a U was up to 1.5 eV too narrow.", "r²SCAN+U+rVV10 can choose the wrong magnetic order, or give one to a crystal that really has none."], "caution": "Some of these results are doubtful; see the notes after them.", "values": {"electron_mass_mₑ": 4.3, "electron_masses_by_direction_mₑ": {"along c": 1.7, "along a": 9.1, "along b": "over 50"}, "electron_density_of_states_mass_mₑ": 7.9, "effective_density_of_conduction_states_at_300_K_per_cm3": 5.6e+20, "distance_to_the_next_conduction_band_of_its_spin_eV": 0.04, "hole_mass_mₑ": 1.5, "hole_masses_by_direction_mₑ": {"along c": 0.5, "along a": "over 50", "along b": "over 50"}, "hole_density_of_states_mass_mₑ": 4.4, "effective_density_of_valence_states_at_300_K_per_cm3": 2.3e+20, "distance_to_the_next_valence_band_of_its_spin_eV": 0.09}, "structure": {"cell": {"a": 8.439, "b": 11.481, "c": 3.865}, "sites": [["Na", "4e", 0.25, 0.25, 0], ["Ni", "2c", 0.5, 0, 0.5], ["Br", "4g", 0.2907, 0, 0], ["Br", "4j", 0, 0.2745, 0.5]], "relaxed_in": "r²SCAN+U+rVV10 (U = 2.4 eV on Ni)", "starting_structure": "a calculated one, made by putting other elements into a structure from the Materials Project or the Crystallography Open Database and relaxing it with the learned potential PET-OMat"}, "ground_state": {"method": "r²SCAN+U+rVV10", "program": "dft", "energy_above_hull_meV_per_atom": 41, "magnetic_order": "antiferromagnetic"}, "notes_on_the_results": {"notes": ["Electrons: 1.71 mₑ along c, 9.09 along a and over 870 along b, with a harmonic mean of 4.32. Their density-of-states mass, with all bands and valleys, is 7.92 mₑ. At the edge's own wavevector, the next band of its spin lies 0.18 eV higher. Among the states within 0.1 eV of the edge, that vertical distance falls to about 0.04 eV.", "Holes: 0.50 mₑ along c, 50.0 along a and over 140 along b, with a harmonic mean of 1.48. Their density-of-states mass, with all bands and valleys, is 4.44 mₑ. At the edge's own wavevector, the next band of its spin lies 0.18 eV lower. Among the states within 0.1 eV of the edge, that vertical distance falls to about 0.09 eV.", "The magnetic cell is twice as large as the crystal's primitive cell. That folds the bands, so the next band can be the same one, brought from another wavevector."], "on_the_method": {"known_error": "We have no test on magnets or on bands as narrow as its electrons', whose masses depend strongly on the functional and the U, and whose real carriers often hop as small polarons."}}, "run_times": {"this_property": ["r²SCAN+U+rVV10 single point with band energies, 6 runs (14 atoms, 120 k-points, spin-polarised): from 8 s (bands at 36 k-points) to 79 s (bands at 257 k-points) on 16 vCPUs, summing to 3.9 min.", "BoltzTraP2, band interpolation and Boltzmann transport (14 atoms, 20 bands, 461 irreducible k-points): 5 s on 4 vCPUs (AMD EPYC).", "Together these used 62 vCPU-minutes."]}}